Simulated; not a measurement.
{"formula": "Mn3FeCo4", "space_group": "P4/mmm", "property": "magnetocrystalline anisotropy and orbital moments", "method": {"name": "r²SCAN with spin–orbit coupling, in the projected form, by second variation, summed by tetrahedra", "program": "dft", "known_error": "On 20 ferromagnetic metals in our tests, given their measured structures and orders, it had the measured easy direction for 16 and the anisotropy constant within a factor of two for 10, but another order can reverse its sign. r²SCAN has no unique form for spins that can tilt. On 60 random magnets with small cells, in the DFT code but with smearing, older PAW data and coarser k-meshes, the spin–orbit part in its multicollinear form, which we trust less, differed from the projected form's by a median of 21%, and had the other sign for 6. In the projected form, second variation came within 10% of self-consistent runs for 56 of the 58 of those that had both."}, "notes": ["These values belong to the calculated collinear order, which may well not be the real one, and another order would have others.", "The anisotropy field is 2K/M, the magnetic hardness is √(K/μ₀M²), and the bound on the energy product is for a coercivity as large as that field.", "The anisotropy is for 0 K, and includes the dipolar energy. We haven't tested the orbital moments against measurements.", "An element's sites are numbered as they come in the structure.", "The remaining notes are on the crystal's structure and ground state.", "r²SCAN puts the magnetic metals Cr, Fe and Co too low in energy beside many of their compounds, so one that has been made can seem unstable, most of all where that element is among its competing phases.", "r²SCAN can give a metal moments that are too large, or that the real one lacks, and can choose the wrong order.", "r²SCAN's large moments on Mn made several metals' volumes over 5% too large in our tests."], "structure": {"cell": {"a": 2.84, "c": 11.39}, "sites": [["Mn", "1a", 0, 0, 0], ["Mn", "2g", 0, 0, 0.2495], ["Fe", "1b", 0, 0, 0.5], ["Co", "2h", 0.5, 0.5, 0.1241], ["Co", "2h", 0.5, 0.5, 0.3789]], "relaxed_in": "r²SCAN", "starting_structure": "a calculated one from the Alexandria database"}, "values": {"anisotropy_constant_MJ_per_m3": 0.14, "anisotropy_energy_meV_per_magnetic_atom": 0.0098, "easy_axis": "c", "direction_is_clear_of_the_k_point_error": true, "anisotropy_field_T": 0.16, "magnetic_hardness_parameter": 0.19, "bound_on_the_energy_product_kJ_per_m3": 254, "spin_magnetisation_T": 2.16, "orbital_moments_μB": {"spins along c": {"Mn1": 0.012, "Mn2": 0.012, "Fe": 0.048, "Co1": 0.023, "Co2": 0.054}, "spins along a": {"Mn1": 0.013, "Mn2": 0.013, "Fe": 0.047, "Co1": 0.024, "Co2": 0.053}}}, "ground_state": {"method": "r²SCAN", "program": "dft", "energy_above_hull_meV_per_atom": 48, "magnetic_order": "ferromagnetic"}, "notes_on_the_results": {"notes": ["Spin–orbit coupling is added to the collinear state by second variation. In r²SCAN the spin moments within atomic spheres are Mn1 2.97, Mn2 3.14, Fe 2.97, Co1 1.12, Co2 1.68 μB. The magnetic atoms are taken to be those of Mn1, Mn2, Fe, Co1 and Co2.", "The easy axis is c. Spins at right angles to it, along a, cost 0.0098 meV per magnetic atom more, so K = 0.137 MJ/m³, to within about 0.054 from the k-points and how they are summed.", "In meV per magnetic atom, the energy along a less that along c is made of +0.0026 from spin–orbit coupling in second variation with smearing, +0.0077 from removing the smearing and −0.0005 from the dipolar fields between the atoms (without a sample's shape). Half the change in each element's spin–orbit energy is Mn −0.0008, Fe +0.0052, Co −0.0017. That splits what two elements cause together equally between them, and would add up to the first part if second order were exact. The shares leave out what removing the smearing adds, so they are at best a rough guide to which element causes the anisotropy.", "Orbital moments are means over a site's atoms, projected on orthogonalised (Löwdin) atomic orbitals, in second variation, and positive where parallel to the atom's spin.", "The dipolar part is summed over the spin density of the run without spin–orbit coupling. It leaves out each atom's field on itself, taking an atom to be all the points that lie nearest to it.", "In its projected form, r²SCAN sees the spin density only along the direction that is being tested, so a tilt of the spins away from that direction has no exchange field.", "The finest k-mesh has 3,200 points. The directions' energies are summed on it by tetrahedra, which have no smearing but converge more slowly with the k-mesh. The density, the spin and orbital moments and the elements' shares have a Gaussian smearing of 0.1 eV. The PAW data and the cutoff, of 561 eV, are the defaults of the DFT code."]}, "run_times": {"this_property": ["r²SCAN single point (8 atoms, 400 k-points, spin-polarised): 23 s on 4 vCPUs (Intel Xeon).", "NumPy and SciPy, dipolar sum over the spin density: 4 s on 4 vCPUs (Intel Xeon).", "r²SCAN single point with force-theorem magnetic anisotropy, continued from the converged state (8 atoms, 400 k-points, 3,200-point k-mesh for the non-self-consistent bands, spin-polarised): 3.8 min on 4 vCPUs (Intel Xeon).", "Together these used 17 vCPU-minutes."]}}